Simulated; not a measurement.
{"formula": "La9InGe3S21", "space_group": "R3", "property": "refractive index and optical absorption", "method": {"name": "r²SCAN by independent particles, moved to HSE06's gap, without excitons, local fields, phonons or spin–orbit coupling", "program": "dft", "known_error": "In our tests on 54 crystals with direct gaps over 1.2 eV, it missed the refractive index measured below the gap by 3% on average, while Abbe numbers were about a quarter too high, and absorption near the edge was often only half the measured."}, "notes": ["r²SCAN misplaces the f levels of La, so the transitions from or to them are unreliable.", "The onsets share the error of HSE06's gap. In our tests on 150 semiconductors to which it gave 1 to 4 eV, HSE06 missed the measured gap by 0.3 eV on average, and was up to about 1 eV too narrow in ionic ones.", "Coordinates of k are in the reciprocal axes of the conventional cell.", "The remaining notes are on the crystal's structure and ground state.", "The gap in r²SCAN is typically 20 to 30% too narrow, by our tests."], "values": {"refractive_index_at_long_wavelengths": 2.52, "electronic_permittivity": 6.33, "refractive_index_at_589_nm": 2.67, "refractive_index_at_589_nm_by_polarisation": {"across c": 2.67, "along c": 2.68}, "birefringence_at_long_wavelengths": 0.007, "birefringence_at_589_nm": 0.009, "abbe_number": 13, "onset_of_direct_absorption_at_1_per_μm_eV": 3.15, "onset_above_band_gap_eV": 0.28, "onset_of_direct_absorption_at_10_per_μm_eV": 3.58, "direct_absorption_at_589_nm_per_μm": 0, "efficiency_of_an_ideal_solar_cell_0.5_μm_thick_by_direct_absorption_percent": 3.0}, "structure": {"cell": {"a": 18.019, "c": 17.584}, "sites": [["La", "9b", 0.0325, 0.1988, 0], ["La", "9b", 0.0353, 0.1878, 0.6625], ["La", "9b", 0.038, 0.2011, 0.3248], ["La", "9b", 0.1681, 0.7014, 0.4922], ["La", "9b", 0.1697, 0.7037, 0.1656], ["La", "9b", 0.1802, 0.7011, 0.8296], ["In", "3a", 0, 0, 0.4074], ["In", "3a", 0, 0, 0.9075], ["Ge", "9b", 0.0005, 0.6697, 0.0238], ["Ge", "9b", 0.0038, 0.3345, 0.5238], ["S", "9b", 0.0056, 0.6691, 0.8998], ["S", "9b", 0.0068, 0.3385, 0.3998], ["S", "9b", 0.0163, 0.5611, 0.4065], ["S", "9b", 0.0245, 0.1346, 0.4855], ["S", "9b", 0.0242, 0.1354, 0.8276], ["S", "9b", 0.025, 0.566, 0.7411], ["S", "9b", 0.0248, 0.5695, 0.0733], ["S", "9b", 0.0267, 0.1464, 0.1583], ["S", "9b", 0.121, 0.3529, 0.9077], ["S", "9b", 0.1234, 0.3607, 0.239], ["S", "9b", 0.1247, 0.3521, 0.5743], ["S", "9b", 0.1335, 0.1117, 0.9861], ["S", "9b", 0.1362, 0.1092, 0.3272], ["S", "9b", 0.1472, 0.1202, 0.6579]], "relaxed_in": "r²SCAN", "starting_structure": "a guess, made by putting other elements into another crystal's structure, and relaxing or resizing it with learned potentials"}, "ground_state": {"method": "r²SCAN", "program": "dft", "energy_above_hull_meV_per_atom": 0, "magnetic_order": "none"}, "notes_on_the_results": {"notes": ["Every transition is moved up by 0.55 eV, which makes the least direct gap 2.97 eV, as in HSE06. The band gap in HSE06 is 2.87 eV, and without phonons nothing is absorbed between the two. The calculated cell is nearly 3 copies of a smaller one, whose bands it folds together, so the least direct gap here may be an indirect gap of that smaller cell.", "The transition across r²SCAN's least direct gap, at the zone-boundary point k = (0.5, 0.5, 0) in this cell's folded zone, is forbidden or nearly so: its Kane energy 2|p|²/m is under 0.01 eV. The first transition at that point whose mean Kane energy is 1 eV or more lies 1.06 eV higher.", "The polarisations' onsets lie close together: their spread, from where one reaches 1 per μm to where all do, is 0.02 eV.", "Up to 10 eV, the mean ε₂, smoothed by 0.1 eV, has a peak of 10 at 6.6 eV.", "Sunlight (AM1.5G) offers 2.6 mA/cm² above the band gap of 2.87 eV, of which a film 500 nm thick on a mirror, with no reflection at its front, absorbs 1.3 by direct transitions. With only the radiative loss of a perfect absorber with that gap, a film's efficiency would be 3.0%."]}, "run_times": {"this_property": ["HSE06 single point with band energies (68 atoms, 4 k-points, bands at 2 k-points): 7.2 min on 32 vCPUs (Intel Xeon).", "r²SCAN single point with independent-particle optics (68 atoms, 3×3×3 k-mesh, 796 bands, k·p interpolation between the k-points): 8.5 min on 16 vCPUs (Intel Xeon).", "r²SCAN single point with independent-particle optics (68 atoms, 3×3×3 k-mesh, 1 k-point for the optics, 331 empty bands): 2.9 min on 16 vCPUs (Intel Xeon).", "Together these used 6.8 vCPU-hours."]}}